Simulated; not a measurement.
{"formula": "Dy(HCO2)3", "space_group": "R3m", "property": "shifts of the vibrations at Γ with pressure", "method": {"name": "harmonic modes at Γ, from force constants by perturbation theory in r²SCAN, in cells with 2% less and more volume, with the shape and atoms relaxed", "program": "Our DFT code, with our own scripts for the modes and their slopes", "known_error": "In our tests on 14 insulators without moments, half of 62 measured slopes, all under 10 cm⁻¹ per GPa, were met within 0.4, and nine in ten within 1.1."}, "notes": ["A Grüneisen parameter is −d ln ν/d ln V, and a slope is that times the frequency over the bulk modulus, both at zero pressure and 0 K.", "In our tests, two codes' Grüneisen parameters differed by up to 0.15 for lines above 170 cm⁻¹, and mostly by up to 0.4 for those from 90 to 150, and none under 90 was compared. For a line near 90 cm⁻¹ that pressure softens fast, they were −5.9 and −4.4.", "Polar modes are taken at their transverse frequencies.", "Our tests of these vibrations against measurement had no crystal with a partly filled 4f shell in the core.", "The remaining notes are on the crystal's structure and ground state.", "Dy is calculated as trivalent, with its 4f electrons held in the core, so their moment and levels are left out. Its PAW file is pslibrary's, regenerated with an added f projector that was set by agreement with VASP.", "The gap in r²SCAN is usually too narrow, but the 4f levels that are left out, above all Pr's and Tb's, can really lie inside a wide gap, and make the real one narrower still."], "structure": {"cell": {"a": 10.342, "c": 3.951}, "sites": [["Dy", "3a", 0, 0, 0], ["H", "9b", 0.1614, 0.8386, 0.4769], ["C", "9b", 0.1796, 0.8204, 0.2125], ["O", "9b", 0.1313, 0.8687, 0.9836], ["O", "9b", 0.2494, 0.7506, 0.1604]], "relaxed_in": "r²SCAN", "starting_structure": "a calculated one from the Open Quantum Materials Database"}, "values": {"highest_mode_slope_cm-1_per_GPa": 4.6, "highest_mode_gruneisen_parameter": 0.14, "least_gruneisen_parameter_of_modes_from_50_cm-1": -1.9, "modes": [{"frequency_cm-1": 144, "symmetry": "A2", "allowed_in": "neither Raman nor infrared", "gruneisen_parameter": -1.9, "slope_cm-1_per_GPa": -2.9, "kinetic_energy_and_motion": "O 93%; turns HCO₂ groups"}, {"frequency_cm-1": 149, "symmetry": "E", "allowed_in": "Raman and infrared", "gruneisen_parameter": 0.1, "slope_cm-1_per_GPa": 0.2, "kinetic_energy_and_motion": "O 51%, C 26%, Dy 19%; shifts HCO₂ groups"}, {"frequency_cm-1": 154, "symmetry": "A1", "allowed_in": "Raman and infrared", "gruneisen_parameter": 3.7, "slope_cm-1_per_GPa": 6.0, "kinetic_energy_and_motion": "Dy 45%, O 38%, C 16%; stretches Dy–O"}, {"frequency_cm-1": 180, "symmetry": "E", "allowed_in": "Raman and infrared", "gruneisen_parameter": -0.28, "slope_cm-1_per_GPa": -0.5, "kinetic_energy_and_motion": "O 47%, C 28%, H 21%; turns HCO₂ groups"}, {"frequency_cm-1": 210, "symmetry": "E", "allowed_in": "Raman and infrared", "gruneisen_parameter": 1.32, "slope_cm-1_per_GPa": 2.9, "kinetic_energy_and_motion": "O 72%, C 21%; shifts HCO₂ groups"}, {"frequency_cm-1": 232, "symmetry": "E", "allowed_in": "Raman and infrared", "gruneisen_parameter": 2.21, "slope_cm-1_per_GPa": 5.4, "kinetic_energy_and_motion": "O 53%, C 20%, Dy 17%; stretches Dy–O"}, {"frequency_cm-1": 248, "symmetry": "A2", "allowed_in": "neither Raman nor infrared", "gruneisen_parameter": 1.14, "slope_cm-1_per_GPa": 3.0, "kinetic_energy_and_motion": "O 65%, C 30%; shifts HCO₂ groups"}, {"frequency_cm-1": 268, "symmetry": "E", "allowed_in": "Raman and infrared", "gruneisen_parameter": 1.6, "slope_cm-1_per_GPa": 4.5, "kinetic_energy_and_motion": "O 84%; turns HCO₂ groups"}, {"frequency_cm-1": 277, "symmetry": "A1", "allowed_in": "Raman and infrared", "gruneisen_parameter": 2.27, "slope_cm-1_per_GPa": 6.7, "kinetic_energy_and_motion": "O 84%, C 15%; shifts HCO₂ groups"}, {"frequency_cm-1": 294, "symmetry": "A2", "allowed_in": "neither Raman nor infrared", "gruneisen_parameter": -0.05, "slope_cm-1_per_GPa": -0.1, "kinetic_energy_and_motion": "O 37%, H 34%, C 29%; turns HCO₂ groups"}, {"frequency_cm-1": 317, "symmetry": "A1", "allowed_in": "Raman and infrared", "gruneisen_parameter": 1.18, "slope_cm-1_per_GPa": 4.0, "kinetic_energy_and_motion": "O 78%, C 15%; turns HCO₂ groups"}, {"frequency_cm-1": 330, "symmetry": "E", "allowed_in": "Raman and infrared", "gruneisen_parameter": 0.93, "slope_cm-1_per_GPa": 3.2, "kinetic_energy_and_motion": "O 90%; turns HCO₂ groups"}, {"frequency_cm-1": 785, "symmetry": "E", "allowed_in": "Raman and infrared", "gruneisen_parameter": 0.37, "slope_cm-1_per_GPa": 3.0, "kinetic_energy_and_motion": "O 75%, C 23%; bends HCO₂ groups"}, {"frequency_cm-1": 788, "symmetry": "A1", "allowed_in": "Raman and infrared", "gruneisen_parameter": 0.38, "slope_cm-1_per_GPa": 3.2, "kinetic_energy_and_motion": "O 72%, C 25%; bends HCO₂ groups"}, {"frequency_cm-1": 1100, "symmetry": "A2", "allowed_in": "neither Raman nor infrared", "gruneisen_parameter": 0.11, "slope_cm-1_per_GPa": 1.3, "kinetic_energy_and_motion": "H 61%, C 34%; bends HCO₂ groups"}, {"frequency_cm-1": 1113, "symmetry": "E", "allowed_in": "Raman and infrared", "gruneisen_parameter": 0.14, "slope_cm-1_per_GPa": 1.7, "kinetic_energy_and_motion": "H 61%, C 34%; bends HCO₂ groups"}, {"frequency_cm-1": 1381, "symmetry": "E", "allowed_in": "Raman and infrared", "gruneisen_parameter": 0.29, "slope_cm-1_per_GPa": 4.3, "kinetic_energy_and_motion": "O 56%, C 40%; stretches C–O symmetrically"}, {"frequency_cm-1": 1388, "symmetry": "A1", "allowed_in": "Raman and infrared", "gruneisen_parameter": 0.31, "slope_cm-1_per_GPa": 4.5, "kinetic_energy_and_motion": "O 58%, C 38%; stretches C–O symmetrically"}, {"frequency_cm-1": 1437, "symmetry": "A1", "allowed_in": "Raman and infrared", "gruneisen_parameter": 0.15, "slope_cm-1_per_GPa": 2.2, "kinetic_energy_and_motion": "H 66%, O 22%; bends HCO₂ groups"}, {"frequency_cm-1": 1461, "symmetry": "E", "allowed_in": "Raman and infrared", "gruneisen_parameter": 0.12, "slope_cm-1_per_GPa": 1.8, "kinetic_energy_and_motion": "H 81%, O 15%; bends HCO₂ groups"}, {"frequency_cm-1": 1598, "symmetry": "A1", "allowed_in": "Raman and infrared", "gruneisen_parameter": 0.27, "slope_cm-1_per_GPa": 4.6, "kinetic_energy_and_motion": "C 58%, H 27%; stretches C–O antisymmetrically"}, {"frequency_cm-1": 1601, "symmetry": "E", "allowed_in": "Raman and infrared", "gruneisen_parameter": 0.27, "slope_cm-1_per_GPa": 4.6, "kinetic_energy_and_motion": "C 67%, O 20%; stretches C–O antisymmetrically"}, {"frequency_cm-1": 3067, "symmetry": "A1", "allowed_in": "Raman and infrared", "gruneisen_parameter": 0.14, "slope_cm-1_per_GPa": 4.5, "kinetic_energy_and_motion": "H 92%; stretches C–H"}, {"frequency_cm-1": 3069, "symmetry": "E", "allowed_in": "Raman and infrared", "gruneisen_parameter": 0.14, "slope_cm-1_per_GPa": 4.6, "kinetic_energy_and_motion": "H 92%; stretches C–H"}], "bulk_modulus_GPa": 94, "percent_change_of_axes_for_1_percent_of_volume": {"a": 0.29, "c": 0.42}}, "ground_state": {"method": "r²SCAN", "program": "our DFT code", "energy_above_hull_meV_per_atom": 129, "magnetic_order_without_4f_moments": "none"}, "notes_on_the_results": {"notes": ["A separate calculation of its harmonic spectrum, by frozen waves, found no imaginary mode at its own wavevectors."]}, "run_times": {"this_property": ["Our DFT code, r²SCAN relaxation in a fixed cell, 5 runs (13 atoms, 432 k-points): from 10 s (2 steps) to 16 s (5 steps) on 16 vCPUs, summing to 59 s.", "Our DFT code, r²SCAN DFPT Γ-point phonons with their ground state, 3 runs (13 atoms, 112 k-points): 89 s to 3.8 min each on 16 vCPUs (Intel Xeon), summing to 8.4 min.", "Together these used 2.5 vCPU-hours."]}}